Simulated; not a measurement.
{"formula": "Rb2Li2P2S6", "space_group": "C2/m", "property": "Bader charges", "method": {"name": "r²SCAN+rVV10, with Bader's analysis of the density", "program": "our DFT code", "known_error": "In our tests on over 100 crystals, our DFT code's and VASP's mean charges of an element differed by 0.01 e in the median, and by about 0.3 e at most, in perchlorates, where our DFT code's match a calculation with all the electrons."}, "notes": ["Sites are numbered by element in the order of the structure's list, and are given only where an element's atoms differ by 0.05 e or more.", "A Bader charge is not an oxidation state: in a salt it's usually smaller, and in an alloy it also counts how the atoms share the space.", "Our own script averages the atoms' charges, and gives any maximum of the density on a bond between two like atoms of a non-metal or metalloid to those atoms.", "The remaining notes are on the crystal's structure and ground state.", "The gap in r²SCAN+rVV10 is typically 20 to 30% too narrow, by our tests."], "values": {"mean_charges_e": {"Rb": 0.84, "Li": 0.88, "P": 1.3, "S": -1.01}, "charges_of_unlike_sites_e": {"S1": -1.04, "S2": -0.99}, "mean_basin_volumes_Å3": {"Rb": 28.6, "Li": 3.9, "P": 11.2, "S": 35.2}}, "structure": {"cell": {"a": 12.154, "b": 7.016, "c": 7.166, "beta": 99.89}, "sites": [["Rb", "4i", 0.1651, 0, 0.7184], ["Li", "4g", 0, 0.304, 0], ["P", "4i", 0.4821, 0, 0.65], ["S", "4i", 0.3704, 0, 0.1647], ["S", "8j", 0.1007, 0.2547, 0.3184]], "relaxed_in": "r²SCAN+rVV10", "starting_structure": "a calculated one from the Alexandria database"}, "ground_state": {"method": "r²SCAN+rVV10", "program": "our DFT code", "energy_above_hull_meV_per_atom": 47, "magnetic_order": "none"}, "run_times": {"this_property": ["Our DFT code, r²SCAN+rVV10 single point with Bader charges (12 atoms, 144 k-points): 11 s on 16 vCPUs (Intel Xeon)."]}}